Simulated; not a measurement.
{"formula": "Eu3SnI8", "space_group": "R-3m", "property": "magnetic ground state among collinear orders", "method": {"name": "r²SCAN+rVV10", "program": "dft", "known_error": "On compounds whose moments are Eu's in our tests, it told rightly whether a magnet has a net moment or is an antiferromagnet in 40 of 65, gave a net moment to 25 of the 51 antiferromagnets, and gave moments to all 6 that have no magnetic order. Its competing phases and elements may have used any of our builds. Put on one zero, their energies agreed within 0.13 meV per atom in nine of ten, but about one magnetic run in fifty ended in another state."}, "notes": ["The moments are spins alone, and a site's is that within a sphere whose radius is about 0.4 of its atom's shortest bond.", "A label such as Eu1 counts that element's sites, in the structure's order.", "The values with spin–orbit coupling rest on a further run, with no atom moved and the spins started along c. All the others leave it out.", "r²SCAN can make the volume of a compound of divalent Eu 5% too small.", "r²SCAN puts europium's filled 4f states too high, so the real gap may be much wider than r²SCAN's.", "The ground state's two gaps alone don't show whether spin–orbit coupling has inverted the bands.", "With spin–orbit coupling a gap in r²SCAN+rVV10 is usually too narrow, unless the bands are inverted, so it needn't be nearer the real one than the gap without."], "caution": "Some of these results are doubtful; see the notes after them.", "values": {"magnetic_order": "ferromagnetic", "kind_of_order_is_decided_in_this_method": false, "net_moment_μB_per_formula_unit": 21.0, "magnetisation_T": 0.48, "site_moments_μB": {"Eu1": 6.93, "Eu2": 6.93, "I1": -0.04, "I3": -0.04, "I4": -0.04}, "with_spin_orbit": {"sizes_of_spin_moments_μB": {"Eu": 6.9}, "net_spin_moment_μB_per_formula_unit": 20.93}, "without_it_on_the_same_k_points": {"sizes_of_spin_moments_μB": {"Eu": 6.93}, "net_spin_moment_μB_per_formula_unit": 21.0}}, "structure": {"cell": {"a": 4.6, "c": 84.051}, "sites": [["Eu", "3a", 0, 0, 0], ["Eu", "6c", 0, 0, 0.4173], ["Sn", "3b", 0, 0, 0.5], ["I", "6c", 0, 0, 0.062], ["I", "6c", 0, 0, 0.1453], ["I", "6c", 0, 0, 0.2275], ["I", "6c", 0, 0, 0.3114]], "relaxed_in": "r²SCAN+rVV10", "starting_structure": "a calculated one, made by putting other elements into a structure from the Materials Project or the Crystallography Open Database and relaxing it with the learned potential PET-OMat"}, "ground_state": {"method": "r²SCAN+rVV10", "program": "dft", "energy_above_hull_meV_per_atom": 10}, "notes_on_the_results": {"notes": ["The lowest orders that were compared lie within 1 meV per magnetic atom of each other, so in this method the crystal would order only below about 10 K, if at all, unless other pairs of spins couple more strongly.", "The magnetic order is undecided, since the lowest states are too close to rank with confidence. One of them has a net moment of 7.0 μB per formula unit, and the values are for another.", "This is the lowest state found from 16 collinear starts. With the full k-points, and relaxed only where that promised a gain, the best other state, in which the share of pairs that are opposed is none of Eu1–Eu1 at 4.60 Å, half of Eu1–Eu2 at 7.54 Å and all of Eu2–Eu2 at 13.91 Å, lies within 0.1 meV per Eu of it."]}}